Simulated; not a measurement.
{"formula": "Sc4BiAsTe2", "space_group": "P2/m", "property": "optical response and colour of a metal", "method": {"name": "r²SCAN", "program": "dft", "known_error": "In our tests on 21 metals, its reflectance near 633 nm missed the measured one by 4 percentage points in the median, but by 19 to 28 in copper, TiN and AuAl₂, and in an earlier test by 38 in VN."}, "notes": ["The spectrum is that of independent particles, without local fields or spin–orbit coupling. The free electrons' damping isn't calculated, but taken as 0.1 eV. The transitions between bands are smeared by 0.1 eV, and their lifetimes, which would smooth peaks and dips, are left out.", "A reflectance is a flat surface's at normal incidence, and the colour is that of its mirror reflection in daylight. They and ε are means over polarisations. The film is free-standing and has that mean ε, and the sunlight is AM1.5G. The sphere is far smaller than the wavelength, and a value for a range is a mean over photon energy. The dip is the lowest clear local minimum from 390 to 750 nm, and its place is only rough.", "The lowest plasmon is taken as the first energy at which ε₁ rises through zero with an ε₂ under 2, or under 5 if that zero is sharp. The strongest peak of energy loss can lie far higher. Over 8 eV ε₁ often grazes zero, so the plasmon can be many eV wide, and another zero could have counted. Its energy hasn't been tested against measurement."], "structure": {"cell": {"a": 7.144, "b": 4.09, "c": 7.161, "beta": 109.22}, "sites": [["Sc", "2m", 0.2215, 0, 0.7225], ["Sc", "2n", 0.2324, 0.5, 0.2652], ["Bi", "1a", 0, 0, 0], ["As", "1f", 0, 0.5, 0.5], ["Te", "1e", 0.5, 0.5, 0], ["Te", "1g", 0.5, 0, 0.5]], "relaxed_in": "r²SCAN", "starting_structure": "a calculated one from the Alexandria database"}, "values": {"unscreened_plasma_energy_of_free_electrons_eV": 3.28, "least_unscreened_plasma_energy_over_polarisations_eV": 2.81, "polarisation_of_plasmon_and_onset": "in the direction in which the crystal conducts best", "lowest_plasmon_eV": 16.38, "interband_onset_eV": null, "reflectance_percent": {"450 nm": 35, "550 nm": 34, "633 nm": 35, "650 nm": 35}, "permittivity_at_633_nm": {"ε1": 6.4, "ε2": 9.3}, "dip_in_reflectance": {"wavelength_nm": 530, "reflectance_percent": 33}, "interband_ε2": {"0.5 eV": 7.0, "0.75 eV": 7.1, "1 eV": 10, "1.25 eV": 9.2, "1.5 eV": 9.8, "2 eV": 9.1, "3 eV": 11, "5 eV": 8.7}, "colour_CIELAB": {"L*": 65, "a*": 2, "b*": -2, "C*": 3}, "sunlight_absorbed_by_an_opaque_piece_percent": 61, "daylight_through_a_10_nm_film_percent": 43, "width_of_hyperbolic_range_eV": 0.0, "absorption_of_a_small_sphere_in_water_um2_per_um3": {"400 to 700 nm": 12, "700 to 1350 nm": 8.5}, "mean_interband_ε2_from_800_to_2500_nm": 8.8}, "ground_state": {"method": "r²SCAN", "program": "dft", "energy_above_hull_meV_per_atom": 61, "magnetic_order": "none"}, "notes_on_the_results": {"notes": ["The free electrons' plasma energy is 3.28 eV (3.7 along b, 3.2 at 12° from a and 2.8 at 31° from c). The plasmon is given for light polarised in the direction in which the crystal conducts best. That polarisation's ε₁ first rises through zero at 1.07 eV, but with an ε₂ of 8.3 that is too damped to count as a plasmon. The lowest zero that is sharp, or has little loss, is the plasmon at 16.38 eV.", "Up to 8 eV, the mean ε₂ of the transitions between bands has a local peak of 11 at 3.3 eV. For light polarised in the direction in which the crystal conducts best, the ε₂ of the transitions between bands is already over 1 at 0.3 eV, the lowest energy that is looked at, so no onset is given. A clear window, in which it stays under 1 just above the plasmon, is looked for only where the plasmon lies under 5 eV.", "At 633 nm, depending on the polarisation, the reflectance runs from 33 to 37%, a contrast of 4 points.", "The absorption of a small sphere of it in water has no strong, clear peak between 0.5 and 5 eV, but rises to 54 μm² per μm³ by 5 eV. The sphere's plasmon needs ε₁ near −3.5 and a small ε₂.", "From 4.61 eV to 6.00 eV, ε₁ is negative for one polarisation and positive for another, and that is the widest of several such stretches. But to count as hyperbolic it has to be larger in size than ε₂ in both, and no such range is 0.05 eV wide. Within that stretch it comes nearest at 5.64 eV, where ε is −0.96 + 6.7i at 4° from c and 0.60 + 7.4i nearly perpendicular to the bc plane."]}, "run_times": {"this_property": ["r²SCAN single point with independent-particle optics (8 atoms, 324 k-points, 130 bands, k·p interpolation between the k-points): 2.2 min on 4 vCPUs (AMD EPYC)."]}}